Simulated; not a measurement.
{"step": "Al(N(CH3)2)* → Al* + N(CH3)2*", "face": "η₂-CuAl(001)", "about": "Part of a network of reactions for the thermal atomic layer deposition of CuAl on itself. The slab was cut from the crystal at rev-vdW-DF2's lattice (a = 12.064, b = 4.085, c = 6.914 Å), and is 11.3 Å thick, with its lowest 70% of atoms held and Al and Cu outermost. That cell is monoclinic, with β = 124.9°. In rev-vdW-DF2 it had the lowest surface energy of 43 endings of 6 low-index faces that aren't polar, each in its smallest cell, at chemical potentials midway between those of the film's equilibria with its two neighbouring solids. In rev-vdW-DF2's tests of this slab with Cl, CO and an adatom, a finer k-mesh than the energies' moved an energy of adsorption by up to 0.02 eV (1.6%), a wider cell (where the site was the same) by 0.01 eV (1.1%), and more held layers by 0.05 eV (3.6%), where the percentages are of those energies' mean size. The film is taken to be this form of the crystal, though it may grow in another, or be amorphous.", "method": "Plane-wave PAW DFT in our DFT code. rev-vdW-DF2 made the structures and vibrations, from starts that learned potentials proposed, and r²SCAN+rVV10, optB88-vdW and RPBE are single points on those structures. optB88-vdW is close kin to rev-vdW-DF2, so their agreement shows little, and RPBE has no dispersion, so it binds large fragments too weakly. A star marks what is adsorbed. Each fragment is alone in its cell on a clean face, where a film that grows is crowded and rough. Energies are electronic, with no zero-point energy unless they say so. The slab is Al60Cu55, with its lowest 80 atoms held, in a cell of 1.23 nm² by 27.5 Å, with a dipole correction. Its k-mesh is 2×2 shifted for structures and 3×3 shifted for energies, which are extrapolated from a Gaussian smearing of 0.2 eV. Each energy had a search for lower electronic states. rev-vdW-DF2's also tested for a magnet, and the other methods have spin only where it found one. Wavenumbers are with the slab held still, so by the reduced mass the stretch of a bond to one of its atoms is too low, by up to about half where that atom is much the lighter. Reactants and products are each at their lowest found, and apart, from runs that aren't among those timed here. Atoms count as bonded within 1.22 times the sum of their covalent radii plus 0.1 Å, and hollows of different stacking aren't told apart.", "search": "The learned potential PET-MAD began 18 scans and 40 guesses with the bonds half made, and refined the lowest, which it also tried at 24 other places. Another learned potential climbed from 32 copies of the lowest tops. DFT tried 2 of the lowest paths, and a lower one may exist. Moves between sites and conformers are taken to be faster than the step. One calculator jumped between all these structures, which is the likely cause of any warning on its trajectory's energy.", "known_errors": ["Against 15 barriers of small molecules on Ru, Rh, Ir and NiAl, derived from measurements (three are those of functionals that match molecular beams, one of them RPBE), the mean absolute error was 0.41 eV (46% of the mean size) in rev-vdW-DF2, 0.50 (55%) in r²SCAN+rVV10, 0.35 (39%) in optB88-vdW and 0.16 (18%) in RPBE. On average rev-vdW-DF2 put the 7 from the gas 0.56 eV (77%) too low, the 5 splittings on the surface 0.29 eV (31%) too low and the 3 recombinations 0.28 eV (22%) too high. In rev-vdW-DF2, 29 differences between them of over 0.2 eV (0.87 on average) were 58% off, and 86% had the right sign. So rev-vdW-DF2 missed our pass mark (0.2 eV and 25%, with differences under 50% off and 85% right in sign). RPBE met it. Trends between faces are barely tested. No measured case had a halogen, a precursor or a large ligand, or was on Mo or a silicide.", "In all 26 whole reactions that were checked against tabulated enthalpies (of metal halides, carbonyls and RuO₄), all four methods put the way from the gaseous precursor to the film too far uphill, by a mean 1.6 to 1.9 eV a molecule (47% to 57% of the mean size). Their spread doesn't show this error, and how it's shared among the steps is unknown.", "A random 162 steps were searched again on PET-MAD alone, about three times as hard and from another seed. In rev-vdW-DF2 its top was over 0.1 eV lower (about 14% of a typical barrier) in 24, and that much higher in 11. Only 10 of the lower ones were converged saddles that lead to the products, and those were at most 0.5 eV lower.", "As a test of the program alone, VASP made r²SCAN+rVV10 single points on the same structures for 1099 steps of smaller fragments without spin. Its barriers differed from our DFT code's by a mean 0.004 eV (0.6% of their mean size), and by at most 0.03."], "outcome": "The top is a saddle that was converged on DFT's forces, with a negative curvature along its mode. DFT relaxations from its two sides gave the structures before and after it. Those could stop at 0.05 eV/Å, so either may be a shelf and no true minimum.", "top_above_the_reactants_eV": {"rev-vdW-DF2": 0.93, "r²SCAN+rVV10": 1.2, "optB88-vdW": 0.87, "RPBE": 0.81, "range": "0.39 eV, 41% of their mean size (0.33 eV without RPBE)"}, "reaction_energy_eV": {"rev-vdW-DF2": 0.25, "r²SCAN+rVV10": 0.5, "optB88-vdW": 0.19, "RPBE": 0.16, "range": "0.34 eV, 124% of their mean size (0.31 eV without RPBE)", "signs": "agree"}, "rates": {"about": "By transition-state theory, at kT/h over the highest in free energy of the top and the two sides, with no tunnelling, diffusion or count of equivalent paths. Where two fragments meet, a constant is per site, and is to be multiplied by both coverages. The adsorbate's atoms vibrate harmonically on a rigid slab, with imaginary modes and those under 50 cm⁻¹ raised to that, which understates the entropy of what is loosely bound.", "°C": [200, 300, 400], "forward": {"rev-vdW-DF2_zero_point_change_to_the_top_eV": -0.07, "rev-vdW-DF2_prefactor_over_the_top_at_300_°C_per_s": "6.3e+13", "log10_rate_constant_per_s": {"rev-vdW-DF2": [4.6, 6.2, 7.4], "r²SCAN+rVV10": [1.6, 3.8, 5.4], "optB88-vdW": [5.2, 6.8, 7.9], "RPBE": [5.8, 7.3, 8.3], "range": [4.2, 3.5, 2.9], "range_without_RPBE": [3.6, 3.0, 2.5]}}, "backward": {"rev-vdW-DF2_zero_point_change_to_the_top_eV": -0.04, "rev-vdW-DF2_prefactor_over_the_top_at_300_°C_per_s": "5.0e+13", "log10_rate_constant_per_s": {"rev-vdW-DF2": [6.9, 8.1, 9.0], "r²SCAN+rVV10": [6.6, 7.9, 8.8], "optB88-vdW": [6.9, 8.1, 9.0], "RPBE": [7.2, 8.4, 9.2], "range": [0.6, 0.5, 0.4], "range_without_RPBE": [0.3, 0.2, 0.2]}}}, "in_rev-vdW-DF2": {"apart": {"Al(N(CH3)2)*": "Al to 3 Al and 2 Cu; N to 1 Al", "Al*": "Al to 3 Al and 2 Cu", "N(CH3)2*": "N to 2 Al"}, "along_the_path": {"before": {"eV_against_the_top_on_the_structures_mesh": -0.91, "parting_Al1–N6_Å": 1.99, "bonded": "Al to 3 Al and 2 Cu; N to 1 Al"}, "top": {"eV_against_the_top_on_the_structures_mesh": 0.0, "parting_Al1–N6_Å": 3.37, "bonded": "Al to 2 Al; N to 1 Al"}, "after": {"eV_against_the_top_on_the_structures_mesh": -0.39, "parting_Al1–N6_Å": 4.54, "bonded": "Al to 3 Al and 2 Cu; N to 1 Al"}}, "at_the_top": {"bonds_to_the_slab_Å": {"Al1–Al(s)": [2.54, 2.57], "N6–Al(s)": [1.84]}, "own_bonds_Å": {"C2–N6": 1.45, "N6–C7": 1.46}, "bader_charge_e": -0.77, "bader_charges_e": {"Al1": 0.01, "C2": 0.35, "N6": -1.37, "C7": 0.34}, "work_function_eV": {"clean": 4.09, "with_it": 4.12}, "largest_move_of_a_slab_atom_Å": 0.36, "wavenumbers_cm-1": "108i 57 70 77 114 188 205 229 256 261 275 498 940 1040 1066 1105 1143 1221 1382 1403 1407 1416 1433 1451 2836 2845 2879 2890 2931 2953", "structure_Å": "Al1 0.00 0.00 1.64; C2 3.16 -2.16 2.77; H3 3.78 -1.57 2.07; H4 3.80 -2.97 3.20; H5 2.89 -1.48 3.60; N6 1.98 -2.68 2.11; C7 1.08 -3.30 3.07; H8 1.55 -4.16 3.60; H9 0.76 -2.58 3.84; H10 0.17 -3.67 2.56; Al(s) 1.83 0.52 -0.05; Al(s) -1.74 -1.20 0.19; Al(s) 1.89 -3.14 0.33"}}, "run_times": ["a search for a fragment's poses with the learned potential PET-MAD (125 atoms): 584 s on 16 vCPUs (AMD EPYC).", "a search for a step's saddles with the learned potential PET-MAD (125 atoms): 1,903 s on 16 vCPUs (Intel Xeon).", "rev-vdW-DF2 search for a saddle and its ends in our DFT code, with the learned potential PET-MAD choosing the steps (125 atoms): 1,030 s on 16 vCPUs (AMD EPYC).", "rev-vdW-DF2 relaxation of a slab in our DFT code (115 atoms): 109 s on 16 vCPUs (Intel Xeon).", "rev-vdW-DF2 single point on a slab in our DFT code, with a search for lower electronic states, 3 runs (115 to 125 atoms): 61 to 696 s each on 16 vCPUs (AMD EPYC, Intel Xeon).", "r²SCAN+rVV10 single point on a slab in our DFT code, with a search for lower electronic states, 2 runs (115 to 125 atoms): 171 to 365 s each on 16 vCPUs (AMD EPYC, Intel Xeon).", "optB88-vdW single point on a slab in our DFT code, with a search for lower electronic states, 2 runs (115 to 125 atoms): 266 to 328 s each on 16 vCPUs (Intel Xeon).", "RPBE single point on a slab in our DFT code, with a search for lower electronic states, 2 runs (115 to 125 atoms): 43 to 91 s each on 16 vCPUs (AMD EPYC, Intel Xeon).", "searches for saddles and their ends with a learned potential, and not DFT (125 atoms): 38 s on one shared H100.", "rev-vdW-DF2 force constants of an adsorbate by finite differences in our DFT code, 2 runs (125 atoms): 698 to 720 s each on 16 vCPUs (AMD EPYC)."]}